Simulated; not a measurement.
{"formula": "V6RuGa", "space_group": "Pm-3", "property": "Bader charges", "method": {"name": "r²SCAN, with Bader's analysis of the density", "program": "our DFT code", "known_error": "In our tests on over 100 crystals, our DFT code's and VASP's mean charges of an element differed by 0.01 e in the median, and by about 0.3 e at most, in perchlorates, where our DFT code's match a calculation with all the electrons."}, "notes": ["A Bader charge is not an oxidation state: in a salt it's usually smaller, and in an alloy it also counts how the atoms share the space.", "Our own script averages the atoms' charges, and gives any maximum of the density on a bond between two like atoms of a non-metal or metalloid to those atoms.", "Electrons between the atoms, as in an electride, count as an atom's unless the density has a maximum there."], "structure": {"cell": {"a": 4.742}, "sites": [["V", "6f", 0.2462, 0, 0.5], ["Ru", "1a", 0, 0, 0], ["Ga", "1b", 0.5, 0.5, 0.5]], "relaxed_in": "r²SCAN", "starting_structure": "a calculated one, made by putting other elements into a structure from the Materials Project or the Crystallography Open Database and relaxing it with the learned potential PET-OMat"}, "values": {"mean_charges_e": {"V": 0.53, "Ru": -2.02, "Ga": -1.15}, "mean_basin_volumes_Å3": {"V": 11.5, "Ru": 20.6, "Ga": 17.0}}, "ground_state": {"method": "r²SCAN", "program": "our DFT code", "energy_above_hull_meV_per_atom": 26, "magnetic_order": "none"}, "run_times": {"this_property": ["Our DFT code, r²SCAN single point with Bader charges (8 atoms, 864 k-points): 22 s on 4 vCPUs (AMD EPYC)."]}}